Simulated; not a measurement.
{"formula": "Ba2CmReO6", "space_group": "Fm-3m", "property": "relaxed structure and formation energy", "method": {"name": "r²SCAN", "program": "dft", "known_error": "On compounds of Pa to Cm in our tests, with or without rVV10, it missed over 50 measured formation enthalpies by 0.07 to 0.08 eV per atom and 147 volumes by 2.2% on average."}, "notes": ["DFT took every step of the relaxation. No distortion of lower symmetry was looked for, except any that an order of spins or orbitals brings, so the crystal may be unstable against one.", "The values with spin–orbit coupling rest on a further run, with no atom moved and the spins started along c. All the others leave it out. With Pa to Cm we haven't tested the coupling's effect on the formation energy against measurement, and it can differ much between functionals and between programs.", "The hull is built from a list of measured and predicted phases of these elements, in the same method. Most of those were relaxed by a learned potential and then loosely by DFT, which in a few left the potential's cell as it was.", "In our tests the cohesive energies of 22 transition metals missed by 0.4 eV per atom on average, and a compound carries its elements' errors in proportion.", "In our tests the cohesive energies of Th to Cm missed by up to 1 eV per atom.", "The density takes Cm's mass number as 247.", "The states at the Fermi level are averaged over about 0.1 eV.", "Nearly all the compounds of Cm from which the hull is built are copies of like elements' compounds, so a missing competing phase is likelier than usual.", "Curium has no stable isotope, so this crystal is radioactive.", "Without a U, r²SCAN can turn an insulating oxide or halide with moments into a metal.", "The magnetic orders were compared without spin–orbit coupling, which is strong on Re, and can change which is lowest.", "r²SCAN can give a metal moments that are too large, or that the real one lacks, and can choose the wrong order."], "values": {"formation_energy_eV_per_atom": -2.801, "energy_above_hull_meV_per_atom": 5, "cohesive_energy_eV_per_atom": 6.05, "band_gap_eV": 0.0, "states_at_fermi_level_per_eV_per_atom": 0.39, "unenhanced_sommerfeld_coefficient_mJ_per_K2_per_mol_of_atoms": 0.92, "density_g_per_cm3": 8.69, "volume_Å3_per_atom": 15.37, "magnetic_order": "ferrimagnetic", "kind_of_order_is_decided_in_this_method": true, "net_moment_μB_per_formula_unit": 5.0, "formation_energy_with_spin_orbit_eV_per_atom": -2.796, "band_gap_with_spin_orbit_eV": 0.0, "states_at_fermi_level_with_spin_orbit_per_eV_per_atom": 0.35, "dimensions_of_bonding": 3, "is_polar": false, "nearest_neighbours_Å": {"Re–O": 1.96, "Cm–O": 2.29, "Ba–O": 3.01}, "neighbours": {"Ba": "12 O at 3.01 Å [BaO₁₂ cuboctahedron]", "Cm": "6 O at 2.29 Å [CmO₆ octahedron]", "Re": "6 O at 1.96 Å [ReO₆ octahedron]", "O": "1 Re at 1.96 Å, 1 Cm at 2.29 Å and 4 Ba at 3.01 Å"}, "shortest_distances_of_other_pairs_Å": {"Ba–Cm": 3.68, "Ba–Re": 3.68}, "lowest_mixture_of_other_formulas": [{"formula": "Ba11Re4O24", "space_group": "I4_1/a", "share_of_atoms": 0.65, "formation_energy_eV_per_atom": -2.668, "structure_is_by_analogy": true}, {"formula": "Cm2O3", "space_group": "Ia-3", "share_of_atoms": 0.25, "formation_energy_eV_per_atom": -3.499, "structure_is_by_analogy": true}, {"formula": "BaReO3", "space_group": "C2/m", "share_of_atoms": 0.083, "formation_energy_eV_per_atom": -2.357, "structure_is_from": "our own calculations"}, {"formula": "Re", "share_of_atoms": 0.017}], "energy_above_that_mixture_meV_per_atom": 5}, "structure": {"cell": {"a": 8.503}, "sites": [["Ba", "8c", 0.25, 0.25, 0.25], ["Cm", "4a", 0, 0, 0], ["Re", "4b", 0.5, 0.5, 0.5], ["O", "24e", 0.2692, 0, 0]], "relaxed_in": "r²SCAN", "before_relaxation": {"source": "a guess, made by putting other elements into another crystal's structure, with its cell estimated from like compounds, by learned potentials and a fit to DFT's volumes", "space_group": "Fm-3m", "cell": {"a": 8.509}, "sites": [["Ba", "8c", 0.25, 0.25, 0.25], ["Cm", "4a", 0, 0, 0], ["Re", "4b", 0.5, 0.5, 0.5], ["O", "24e", 0.2682, 0, 0]]}}, "notes_on_the_results": {"notes": ["Through its 12 O, Ba shares faces with 6 Ba, 4 Cm and 4 Re, and corners with 12 Ba. Through its 6 O, Cm shares faces with 8 Ba, and corners with 6 Re. Through its 6 O, Re shares faces with 8 Ba, and corners with 6 Cm.", "The formation energy is relative to bcc Ba, antiferromagnetic distorted double hcp Cm, hcp Re and O₂ molecules.", "Another structure of this formula, one built by analogy with a form of Ba₂NdReO₆, in space group C2/m, lies 2 meV per atom below the crystal, which counts as a tie, and has nearly the same volume.", "The relaxed crystal is itself among the listed phases, one built by analogy with a form of Ba₂SmReO₆."]}, "run_times": {"relaxation_and_ground_state": ["r²SCAN single point, 17 runs (spin-polarised): from 14 s (10 atoms, 4×4×4 k-mesh, light settings) to 57 s (20 atoms, 64 k-points, light settings) on 4 vCPUs (Intel Xeon), summing to 7.5 min.", "r²SCAN single point, 2 runs (spin-polarised): 38 s (40 atoms, 32 k-points, light settings) and 43 s (20 atoms, 256 k-points) on 16 vCPUs (Intel Xeon).", "r²SCAN relaxation, 2 runs (spin-polarised): 22 s (10 atoms, 6×6×6 k-mesh, 5 steps) and 2.6 min (20 atoms, 108 k-points, 7 steps) on 16 vCPUs (Intel Xeon).", "r²SCAN single point with band energies (10 atoms, 8×8×8 k-mesh, bands at 68 k-points, spin-polarised): 18 s on 16 vCPUs (Intel Xeon).", "r²SCAN single point with band energies (10 atoms, 8×8×8 k-mesh, bands at 12 k-points, spin-polarised): 50 s on 4 vCPUs (Intel Xeon).", "r²SCAN single point with density of states (10 atoms, 5×5×5 k-mesh, 10×10×10 k-mesh for the density of states, spin-polarised): 34 s on 4 vCPUs (Intel Xeon).", "r²SCAN+SOC single point with density of states (10 atoms, 5×5×5 k-mesh, 10×10×10 k-mesh for the density of states): 61 s on 16 vCPUs (Intel Xeon).", "Together these used 2.1 vCPU-hours."]}}